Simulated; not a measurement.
{"formula": "SiC", "space_group": "P3m1", "property": "Seebeck coefficient against doping and temperature", "of": {"carriers": "holes"}, "method": {"name": "Boltzmann equation at a constant relaxation time, on HSE06's bands with spin–orbit coupling, as our own script fitted them to its levels and r²SCAN's", "program": "The DFT code and BoltzTraP2 26.3.1", "known_error": "In our only tests with gaps over 1 eV in r²SCAN, on three oxides and TiCoSb, whose gaps reach 2.2 eV, it fell short of all 14 measured coefficients, typically by a third. Our checks add no k-points between the lines that a note describes, so a value can occasionally be off by several times what they show, above all where many bands cross near an edge, as in a supercell."}, "notes": ["Each mass is that of one parabolic band with as many holes and the same conductivity or Seebeck coefficient.", "The values without an axis are for grains of all orientations side by side.", "While one sign of carrier conducts, the coefficient depends on how the relaxation time changes with energy, and not on its length. The second set of values has scattering in proportion to the density of states, which in doped crystals missed measurements by more, nearly always falling short, and sometimes had the wrong sign.", "The highest power factor is sought among the dopings of 10¹⁷ to 10²¹ per cm³ that give the coefficient the carriers' own sign, and leave the Fermi level within 0.5 eV of the gap.", "Doping only moves the Fermi level in the static crystal's bands, which is crude at 10²¹ per cm³. Phonon drag and polarons are left out, and whether the crystal can be so doped or so heated isn't calculated.", "The remaining notes are on the crystal's structure and ground state.", "The gap in r²SCAN is typically 20 to 30% too narrow, by our tests."], "structure": {"cell": {"a": 3.079, "c": 35.243}, "sites": [["Si", "1a", 0, 0, 0], ["Si", "1a", 0, 0, 0.143], ["Si", "1a", 0, 0, 0.3572], ["Si", "1a", 0, 0, 0.5714], ["Si", "1a", 0, 0, 0.7143], ["Si", "1b", "1/3", "2/3", 0.0715], ["Si", "1b", "1/3", "2/3", 0.2857], ["Si", "1b", "1/3", "2/3", 0.4286], ["Si", "1b", "1/3", "2/3", 0.6429], ["Si", "1b", "1/3", "2/3", 0.8572], ["Si", "1c", "2/3", "1/3", 0.2143], ["Si", "1c", "2/3", "1/3", 0.5], ["Si", "1c", "2/3", "1/3", 0.7857], ["Si", "1c", "2/3", "1/3", 0.9286], ["C", "1a", 0, 0, 0.0536], ["C", "1a", 0, 0, 0.1965], ["C", "1a", 0, 0, 0.4109], ["C", "1a", 0, 0, 0.6249], ["C", "1a", 0, 0, 0.7679], ["C", "1b", "1/3", "2/3", 0.1252], ["C", "1b", "1/3", "2/3", 0.3392], ["C", "1b", "1/3", "2/3", 0.4822], ["C", "1b", "1/3", "2/3", 0.6966], ["C", "1b", "1/3", "2/3", 0.9109], ["C", "1c", "2/3", "1/3", 0.2679], ["C", "1c", "2/3", "1/3", 0.5536], ["C", "1c", "2/3", "1/3", 0.8392], ["C", "1c", "2/3", "1/3", 0.9822]], "relaxed_in": "r²SCAN", "starting_structure": "a measured one from the Crystallography Open Database"}, "values": {"net_doping_per_cm3": [1e+18, 1e+19, 1e+20, 1e+21], "seebeck_coefficient_microvolt_per_K": {"300 K": [599, 401, 210, 69], "600 K": [691, 493, 297, 127], "900 K": [746, 548, 351, 168]}, "seebeck_coefficient_with_scattering_by_density_of_states_microvolt_per_K": {"300 K": [546, 348, 160, 45], "600 K": [637, 439, 246, 97], "900 K": [696, 498, 303, 133]}, "seebeck_coefficient_by_axis_microvolt_per_K": {"a": {"300 K": [596, 398, 206, 72], "600 K": [688, 490, 295, 129], "900 K": [745, 547, 351, 169]}, "c": {"300 K": [null, null, null, null], "600 K": [null, null, null, null], "900 K": [null, null, null, null]}}, "conductivity_over_relaxation_time_1e18_per_ohm_m_s": {"300 K": [null, null, null, null], "600 K": [null, null, null, null], "900 K": [null, null, null, null]}, "conductivity_over_relaxation_time_by_axis_1e18_per_ohm_m_s": {"a": {"300 K": [0.023, 0.23, 2.4, 21], "600 K": [0.022, 0.22, 2.2, 21], "900 K": [0.022, 0.22, 2.2, 21]}, "c": {"300 K": [null, null, null, null], "600 K": [null, null, null, null], "900 K": [null, null, null, null]}}, "fermi_level_below_the_valence_band_top_eV": {"300 K": [-0.11, -0.05, 0.02, 0.16], "600 K": [-0.28, -0.16, -0.04, 0.14], "900 K": [-0.47, -0.29, -0.11, 0.12]}, "conductivity_mass_in_electron_masses": {"300 K": [null, null, null, null], "600 K": [null, null, null, null], "900 K": [null, null, null, null]}, "seebeck_mass_in_electron_masses": {"300 K": [2.3, 2.3, 2.3, 2.4], "600 K": [2.3, 2.3, 2.3, 2.4], "900 K": [2.4, 2.4, 2.4, 2.4]}, "highest_power_factor_over_relaxation_time_1e10_W_per_m_K2_s": {"300 K": null, "600 K": null, "900 K": null}, "doping_at_that_power_factor_per_cm3": {"300 K": null, "600 K": null, "900 K": null}, "seebeck_coefficient_at_that_power_factor_microvolt_per_K": {"300 K": null, "600 K": null, "900 K": null}, "gap_of_these_bands_eV": 2.69}, "ground_state": {"method": "r²SCAN", "program": "dft", "energy_above_hull_meV_per_atom": 0, "magnetic_order": "none"}, "notes_on_the_results": {"notes": ["The bands are r²SCAN's, corrected by a fit to HSE06's own levels at 37 k-points. Near the edges the fit misses a point that is left out of it by about 1 meV, on average.", "The bands have a gap of 2.69 eV, against a gap of 2.17 eV in r²SCAN with spin–orbit coupling.", "The sums count the calculated bands' states within 1.2 eV of the band edges, with BoltzTraP2's limit on the Fermi function's argument (fd._FD_XMAX) set to 60. For the second set, our script finds the mean squared velocity at each energy in bins of 0.005 meV, on up to eight randomly shifted k-meshes.", "BoltzTraP2 interpolated the bands from 390 k-points that symmetry leaves distinct, and misses further points near the edges by about 4 meV. The crystal's lattice planes lie up to 35.2 Å apart, so each k-point near a band edge was put on a line of 16 across the zone, at right angles to those planes. As a check, the sums were repeated with lines of half as many, and with a Fourier series that is smoother from one line to the next, each time with other random shifts. That changes the given tables of Seebeck coefficients and conductivities by 4% or less, with a coefficient's size taken as at least 86 μV/K and at most 500. Any that it changes by over 5%, or doesn't give, is null, as is an axis's coefficient wherever its conductivity is. So is any mass or power factor that rests on one, or itself changes by over 10%, or whose best doping isn't settled."]}, "run_times": {"this_property": ["r²SCAN+SOC single point with band energies, 5 runs (28 atoms, 64 k-points): from 11 s (bands at 3 k-points) to 41 s (bands at 62 k-points) on 16 vCPUs (AMD EPYC), summing to 1.8 min.", "Gaussian-process model of a hybrid's correction to the bands, 3 runs: 1 to 2 s each on 4 vCPUs (AMD EPYC), summing to 4 s.", "HSE06+SOC single point with band energies, 3 runs (28 atoms, 36 k-points, light settings): from 2.6 min (bands at 9 k-points) to 4.0 min (bands at 12 k-points) on 32 vCPUs (AMD EPYC), summing to 9.4 min.", "r²SCAN+SOC single point with band energies, 3 runs (28 atoms, 64 k-points, bands at 108 k-points): 51 s to 2.5 min each on 16 vCPUs (Intel Xeon), summing to 4.7 min.", "BoltzTraP2, band interpolation and Boltzmann transport, 3 runs (28 atoms, 70 bands): from 82 s (202 irreducible k-points) to 6.6 min (390 irreducible k-points) on 4 vCPUs (AMD EPYC), summing to 12 min.", "Together these used 7.6 vCPU-hours."]}}